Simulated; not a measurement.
{"formula": "Zn3Te2Se", "space_group": "Cc", "property": "electric field gradients and quadrupole couplings", "method": {"name": "r²SCAN+rVV10", "program": "dft", "known_error": "In our tests on 74 crystals, 83 quadrupole couplings of various elements lay typically 10% from the measured ones, and within 25% four times in five, though small ones can be far off."}, "notes": ["The gradients are for atoms at rest. Vzz is the tensor's principal value of largest size. A coupling is the size of eQVzz/h, for the isotope's tabulated quadrupole moment Q (Stone, IAEA, INDC(NDS)-0833, 2021). A site's number counts its element's sites in the structure's order.", "Spin–orbit coupling is left out, which can move the gradients at and beside Te. In our tests it moved some heavy elements' by next to nothing, and Bi's in Bi₂Se₃ by over half.", "The remaining notes are on the crystal's structure and ground state.", "The gap in r²SCAN+rVV10 is typically 20 to 30% too narrow, by our tests.", "With spin–orbit coupling a gap in r²SCAN+rVV10 is usually too narrow, so it needn't be nearer the real one than the gap without."], "caution": "Some of these results are doubtful; see the notes after them.", "structure": {"cell": {"a": 7.269, "b": 12.589, "c": 7.265, "beta": 109.43}, "sites": [["Zn", "4a", 0, 0.0752, 0], ["Zn", "4a", 0.0044, 0.2398, 0.5185], ["Zn", "4a", 0.0267, 0.4165, 0.0196], ["Te", "4a", 0.3846, 0.0845, 0.1371], ["Te", "4a", 0.3852, 0.253, 0.637], ["Se", "4a", 0.3853, 0.4199, 0.138]], "relaxed_in": "r²SCAN+rVV10", "starting_structure": "a calculated one from the Alexandria database"}, "values": {"sites": {"Zn1": {"Vzz_1e21_V_per_m2": -0.55, "asymmetry": 0.42, "Vzz_axis": "at 20° to its shortest bond (to Se)", "isotope": "67Zn", "quadrupole_coupling_size_MHz": 1.64, "highest_NQR_line_MHz": 0.475}, "Zn2": {"Vzz_1e21_V_per_m2": -0.46, "asymmetry": 0.52, "Vzz_axis": "towards a neighbouring Se", "isotope": "67Zn", "quadrupole_coupling_size_MHz": 1.35, "highest_NQR_line_MHz": 0.387}, "Zn3": {"Vzz_1e21_V_per_m2": -0.46, "asymmetry": 0.85, "Vzz_axis": "towards a neighbouring Se", "isotope": "67Zn", "quadrupole_coupling_size_MHz": 1.36, "highest_NQR_line_MHz": 0.368}, "Te1": {"Vzz_1e21_V_per_m2": -3.86, "asymmetry": 0.48}, "Te2": {"Vzz_1e21_V_per_m2": -2.57, "asymmetry": 0.4}, "Se": {"Vzz_1e21_V_per_m2": 1.65, "asymmetry": 0.29}}}, "ground_state": {"method": "r²SCAN+rVV10", "program": "dft", "energy_above_hull_meV_per_atom": 13, "magnetic_order": "none"}, "notes_on_the_results": {"notes": ["Where the asymmetry is near 1, Vzz's sign and axis say little."]}, "run_times": {"this_property": ["r²SCAN+rVV10 single point with electric field gradients (12 atoms, 5×5×5 k-mesh): 10 s on 16 vCPUs (AMD EPYC)."]}}